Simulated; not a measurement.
{"formula": "HgZnSe2", "space_group": "I-42d", "property": "band gap under pressure", "method": {"name": "r²SCAN+rVV10, from cells of slightly less and more volume with the shape and atoms relaxed, at 0 K", "program": "dft", "known_error": "In our tests of r²SCAN on nine mostly stiff crystals without moments, the gap's dE/d ln V was on average 1.0 eV from the measured one and its dE/dP 7 meV per GPa, though a soft crystal's error per GPa can be many times that."}, "notes": ["The slopes leave out spin–orbit coupling, which can change them."], "caution": "The crystal's structure or ground state is in some doubt; see the notes after the results.", "values": {"gap_slope_with_pressure_meV_per_GPa": 39.8, "gap_slope_with_log_volume_eV": -2.41, "least_direct_gap_slope_with_log_volume_eV": -2.41, "hydrostatic_bulk_modulus_GPa": 60.5}, "structure": {"cell": {"a": 5.914, "c": 11.631}, "sites": [["Hg", "4a", 0, 0, 0], ["Zn", "4b", 0, 0, 0.5], ["Se", "8d", 0.2815, 0.25, 0.125]], "relaxed_in": "r²SCAN+rVV10", "starting_structure": "a calculated one from the Alexandria database"}, "ground_state": {"method": "r²SCAN+rVV10", "program": "dft", "energy_above_hull_meV_per_atom": 17, "band_gap_eV": 0.44, "band_gap_with_spin_orbit_eV": 0.36, "magnetic_order": "none"}, "notes_on_the_results": {"notes": ["With 2% less and more volume (steps of 0.02 in ln V), and the shape and atoms relaxed, the pressure changes by +1.27 and −1.15 GPa, which is a bulk modulus of 60.5 GPa. Each 1% of volume changes a by 0.32% and c by 0.37%.", "The r²SCAN+rVV10 gap changes by +48 meV when squeezed and by −48 meV when stretched, so dE/d ln V is −2.41 eV and dE/dP is 39.8 meV per GPa.", "The gap stays direct, so the least direct gap has nearly the same slope.", "The remaining notes are on the crystal's structure and ground state.", "Learned potentials relaxed some other structures of this formula and put them higher, and DFT didn't calculate them, so one may still be lower.", "In r²SCAN+rVV10, a gap as narrow as this crystal's is often half the real one, or less."]}, "run_times": {"this_property": ["r²SCAN+rVV10 relaxation in a fixed cell, 5 runs (8 atoms, 200 k-points): from 6 s (1 step) to 11 s (2 steps) on 16 vCPUs (AMD EPYC), summing to 46 s.", "r²SCAN+rVV10 single point with band energies, 3 runs (8 atoms, 147 k-points, bands at 37 k-points): 23 to 24 s each on 4 vCPUs (AMD EPYC), summing to 71 s.", "Together these used 17 vCPU-minutes."]}}